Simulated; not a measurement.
{"formula": "NaAlMo2O8", "space_group": "C2/c", "property": "phonon spectrum", "method": {"name": "harmonic phonons by finite displacements in r²SCAN", "program": "The DFT code for the forces and phonopy 4.13 for the interpolation, with our own scripts for the force constants and sums", "known_error": "In our tests of r²SCAN on insulators without moments, the highest optical frequency at Γ, without any longitudinal shift, was typically 1.3% from the measured one (91 crystals) and the entropy at 298 K 1.2% (62), with nine in ten within about 6 and 4%, but one soft polar mode was 30% too low."}, "notes": ["The force constants are from frozen waves at 12 distinct wavevectors, on a superlattice that is at least 18 Å across.", "The LO–TO splitting is from Born charges and ε∞ found by perturbation theory with r²SCAN.", "The optical frequencies at Γ are without the shift of the longitudinal modes.", "The sums over the modes are given whether or not the crystal survives to each temperature, and leave out anharmonicity and thermal expansion.", "An instability between the calculated wavevectors could be missed, as could a weak one to a uniform strain.", "The Debye temperature is that of a Debye spectrum with the same mean frequency, and can lie far from the usual one, which rests on the sound waves.", "The dispersion's lines are in the reciprocal axes of the conventional cell, and run from Γ up to the wave that doubles the primitive cell. A point with * is interpolated, which is least sure for the lowest branches, and can make a real mode imaginary. At ζ = 0 the longitudinal modes have their shift for that direction.", "Wavevectors q are in the reciprocal axes of the conventional cell.", "The remaining notes are on the crystal's structure and ground state.", "In a wide-gap oxide of Ti, V, Nb, Ta, Mo or W, the gap in r²SCAN is typically 0 to 15% below the measured edge of absorption, by our tests."], "structure": {"cell": {"a": 9.636, "b": 5.238, "c": 13.313, "beta": 90.49}, "sites": [["Na", "4e", 0, 0.0755, 0.25], ["Al", "4a", 0, 0, 0], ["Mo", "8f", 0.1736, 0.4655, 0.6189], ["O", "8f", 0.0731, 0.1769, 0.6126], ["O", "8f", 0.0952, 0.3001, 0.0426], ["O", "8f", 0.1518, 0.0903, 0.4202], ["O", "8f", 0.171, 0.4172, 0.2396]], "relaxed_in": "r²SCAN", "starting_structure": "a measured one from the Crystallography Open Database"}, "values": {"has_imaginary_modes": false, "highest_frequency_cm-1": 1012, "optical_frequencies_at_gamma_cm-1": [41, 51, 57, 76, 76, 91, 99, 108, 112, 119, 126, 131, 151, 160, 163, 167, 175, 179, 179, 184, 190, 194, 215, 226, 231, 237, 263, 280, 290, 303, 308, 337, 338, 342, 352, 355, 356, 362, 368, 377, 382, 384, 386, 392, 394, 396, 397, 423, 428, 472, 474, 511, 558, 775, 777, 812, 815, 818, 818, 864, 865, 895, 950, 952, 982, 985, 987, 988, 990], "highest_longitudinal_frequency_at_gamma_cm-1": 1012, "frequencies_at_zone_boundary_cm-1": {"q = (0, 0, 1/2)": [28, 28, 34, 34, 41, 41, 81, 81, 96, 96, 108, 108, 124, 124, 137, 137, 160, 160, 178, 178, 179, 179, 188, 188, 208, 208, 222, 222, 254, 254, 288, 288, 305, 305, 340, 340, 344, 344, 359, 359, 364, 364, 380, 380, 385, 385, 392, 392, 397, 397, 425, 425, 474, 474, 559, 559, 776, 776, 813, 813, 818, 818, 864, 864, 951, 951, 982, 982, 987, 987, 991, 991], "q = (1/2, 1/2, 0)": [44, 57, 73, 76, 84, 86, 95, 104, 114, 124, 124, 136, 141, 141, 152, 163, 166, 177, 181, 187, 191, 196, 202, 214, 223, 232, 243, 253, 267, 270, 280, 281, 283, 291, 300, 304, 316, 325, 330, 336, 340, 356, 361, 363, 374, 377, 396, 401, 433, 434, 449, 450, 470, 493, 502, 513, 784, 805, 818, 852, 864, 874, 893, 902, 913, 921, 944, 954, 978, 982, 1003, 1006], "q = (1/2, 1/2, 1/2)": [51, 60, 62, 82, 83, 87, 94, 98, 114, 121, 129, 134, 139, 146, 158, 162, 164, 171, 179, 189, 191, 196, 203, 213, 225, 235, 237, 253, 267, 269, 280, 282, 286, 291, 301, 301, 317, 325, 331, 335, 340, 350, 363, 370, 372, 375, 398, 398, 432, 436, 443, 456, 470, 495, 501, 511, 784, 805, 818, 853, 864, 870, 899, 904, 913, 915, 945, 954, 978, 982, 1004, 1005], "q = (1, 0, 1/2)": [65, 65, 82, 82, 93, 93, 101, 101, 107, 107, 124, 124, 137, 137, 163, 163, 181, 181, 200, 200, 202, 202, 223, 223, 226, 226, 241, 241, 258, 258, 286, 286, 297, 297, 303, 303, 306, 306, 328, 328, 346, 346, 366, 366, 380, 380, 397, 397, 431, 431, 438, 438, 484, 484, 504, 504, 796, 796, 838, 838, 875, 875, 892, 892, 918, 918, 960, 960, 981, 981, 999, 999], "q = (1, 0, 0)": [66, 66, 78, 87, 91, 93, 96, 100, 102, 119, 119, 131, 134, 138, 146, 176, 183, 187, 195, 198, 200, 207, 220, 225, 225, 228, 240, 242, 254, 262, 284, 291, 291, 294, 303, 304, 306, 307, 326, 329, 344, 349, 367, 372, 377, 381, 396, 399, 428, 431, 434, 443, 471, 490, 505, 509, 794, 798, 838, 840, 874, 881, 881, 904, 905, 926, 958, 965, 977, 984, 997, 1000]}, "dispersion_cm-1": {"(ζ, 0, 0)": {"ζ = 0": [0, 0, 0, 41, 53, 57, 76, 76, 91, 99, 108, 119, 121, 126, 131, 152, 160, 163, 168, 175, 179, 179, 184, 190, 194, 215, 226, 231, 237, 263, 280, 290, 303, 309, 337, 338, 343, 352, 356, 362, 368, 377, 382, 382, 385, 386, 392, 394, 397, 423, 425, 428, 474, 507, 514, 558, 775, 777, 815, 818, 818, 836, 864, 895, 950, 952, 973, 983, 987, 987, 988, 990], "ζ = 1/2*": [45, 47, 51, 71, 85, 91, 92, 104, 105, 111, 117, 124, 131, 134, 145, 157, 160, 169, 175, 180, 184, 186, 192, 201, 203, 229, 235, 243, 246, 257, 279, 291, 298, 302, 322, 323, 332, 339, 354, 354, 355, 358, 374, 376, 382, 383, 394, 398, 413, 422, 431, 434, 477, 495, 511, 518, 793, 795, 829, 834, 838, 847, 876, 896, 937, 940, 969, 970, 980, 984, 992, 996], "ζ = 1": [66, 66, 78, 87, 91, 93, 96, 100, 102, 119, 119, 131, 134, 138, 146, 176, 183, 187, 195, 198, 200, 207, 220, 225, 225, 228, 240, 242, 254, 262, 284, 291, 291, 294, 303, 304, 306, 307, 326, 329, 344, 349, 367, 372, 377, 381, 396, 399, 428, 431, 434, 443, 471, 490, 505, 509, 794, 798, 838, 840, 874, 881, 881, 904, 905, 926, 958, 965, 977, 984, 997, 1000]}, "(0, ζ, 0)": {"ζ = 0": [0, 0, 0, 42, 51, 58, 76, 76, 91, 99, 108, 112, 119, 126, 131, 151, 161, 163, 167, 175, 179, 181, 185, 190, 194, 215, 226, 231, 237, 263, 284, 290, 303, 308, 338, 342, 344, 352, 355, 356, 362, 368, 382, 384, 386, 387, 392, 396, 397, 423, 428, 444, 472, 505, 511, 561, 775, 777, 812, 818, 818, 832, 865, 895, 932, 950, 961, 983, 985, 987, 988, 1012], "ζ = 1/2*": [51, 64, 74, 88, 89, 99, 105, 109, 114, 119, 125, 130, 140, 147, 156, 157, 168, 172, 177, 187, 192, 196, 204, 205, 213, 219, 232, 235, 261, 262, 281, 292, 295, 301, 311, 316, 320, 325, 333, 337, 353, 359, 362, 363, 372, 375, 389, 398, 424, 439, 446, 451, 474, 484, 495, 506, 803, 811, 824, 825, 860, 883, 889, 910, 914, 914, 950, 951, 976, 977, 1003, 1008], "ζ = 1": [66, 66, 78, 87, 91, 93, 96, 100, 102, 119, 119, 131, 134, 138, 146, 176, 183, 187, 195, 198, 200, 207, 220, 225, 225, 228, 240, 242, 254, 262, 284, 291, 291, 294, 303, 304, 306, 307, 326, 329, 344, 349, 367, 372, 377, 381, 396, 399, 428, 431, 434, 443, 471, 490, 505, 509, 794, 798, 838, 840, 874, 881, 881, 904, 905, 926, 958, 965, 977, 984, 997, 1000]}, "(0, 0, ζ)": {"ζ = 0": [0, 0, 0, 41, 56, 57, 76, 76, 91, 99, 108, 114, 119, 126, 131, 151, 160, 163, 175, 177, 179, 179, 184, 190, 194, 215, 226, 234, 237, 263, 280, 293, 303, 308, 337, 338, 342, 352, 356, 356, 362, 368, 377, 382, 384, 386, 392, 394, 397, 398, 423, 428, 474, 474, 558, 560, 775, 777, 812, 815, 818, 818, 864, 865, 950, 952, 982, 983, 987, 988, 990, 992], "ζ = 1/4*": [15, 18, 22, 38, 49, 53, 78, 79, 93, 99, 107, 111, 122, 126, 131, 149, 154, 165, 175, 177, 179, 181, 183, 193, 196, 215, 224, 225, 246, 260, 283, 292, 304, 307, 338, 340, 342, 348, 357, 360, 361, 367, 378, 382, 384, 386, 392, 393, 397, 398, 423, 427, 474, 474, 558, 560, 775, 777, 813, 814, 818, 818, 864, 865, 951, 952, 982, 983, 987, 987, 990, 992], "ζ = 1/2": [28, 28, 34, 34, 41, 41, 81, 81, 96, 96, 108, 108, 124, 124, 137, 137, 160, 160, 178, 178, 179, 179, 188, 188, 208, 208, 222, 222, 254, 254, 288, 288, 305, 305, 340, 340, 344, 344, 359, 359, 364, 364, 380, 380, 385, 385, 392, 392, 397, 397, 425, 425, 474, 474, 559, 559, 776, 776, 813, 813, 818, 818, 864, 864, 951, 951, 982, 982, 987, 987, 991, 991]}}, "density_of_states": {"bin_width_cm-1": 100, "percent_of_modes": [10, 22, 15, 20, 9, 2, 0, 2, 9, 10, 2]}, "mean_frequency_cm-1": 401, "mean_frequency_by_element_cm-1": {"Na": 156, "Al": 398, "Mo": 302, "O": 457}, "debye_temperature_of_the_mean_frequency_K": 770, "widest_gap_cm-1": 214, "branch_groups": [{"branches": 52, "range_cm-1": [0, 456], "kinetic_energy_percent": {"O": 63, "Mo": 19, "Na": 12}}, {"branches": 4, "range_cm-1": [470, 561], "kinetic_energy_percent": {"Al": 57, "O": 39}}, {"branches": 16, "range_cm-1": [775, 1012], "kinetic_energy_percent": {"O": 86, "Mo": 13}}], "zero_point_energy_meV_per_atom": 74.7, "vibrational_free_energy_meV_per_atom": {"50 K": 74, "100 K": 73, "200 K": 62, "298 K": 45, "600 K": -42, "1000 K": -212}, "vibrational_entropy_J_per_K_mol_atoms": {"50 K": 1.7, "100 K": 5.6, "200 K": 13.6, "298 K": 20.2, "600 K": 34.5, "1000 K": 46.4}, "isochoric_heat_capacity_J_per_K_mol_atoms": {"50 K": 3.4, "100 K": 8.3, "200 K": 14.7, "298 K": 18.1, "600 K": 22.5, "1000 K": 23.9}, "isochoric_specific_heat_at_298_K_J_per_g_K": 0.588, "mean_on_site_force_constant_N_per_m": {"Na": 38, "Al": 280, "Mo": 993, "O": 285}, "rms_displacement_along_one_axis_at_298_K_Å": {"Na": 0.147, "Al": 0.086, "Mo": 0.086, "O": 0.12}, "rms_displacement_along_one_axis_at_0_K_Å": {"Na": 0.074, "Al": 0.046, "Mo": 0.036, "O": 0.064}, "rms_displacement_by_axis_at_298_K_Å": {"Na": {"a": 0.172, "b": 0.129, "c": 0.135}, "Al": {"a": 0.074, "b": 0.084, "c": 0.099}, "Mo": {"a": 0.075, "b": 0.082, "c": 0.099}, "O": {"a": 0.117, "b": 0.116, "c": 0.128}}}, "ground_state": {"method": "r²SCAN", "program": "dft", "energy_above_hull_meV_per_atom": 0, "magnetic_order": "none"}, "notes_on_the_results": {"notes": ["The zone's boundary is listed only where a wave doubles the cell. The softest mode there has 53% of its kinetic energy on Mo and 35% on O, and moves the atoms mostly along a."]}, "run_times": {"this_property": ["r²SCAN single point, 337 runs: from 11 s (24 atoms, 72 k-points) to 7.8 min (144 atoms, 12 k-points) on 16 vCPUs, summing to 9.6 h.", "r²SCAN DFPT permittivity and Born charges with their ground state (24 atoms, 30 k-points, further k-points of its own for the field's response): 13 s on 16 vCPUs (AMD EPYC).", "phonopy, phonon spectrum and thermal properties from given force constants (24 atoms): 33 s on 4 vCPUs (Intel Xeon).", "phonopy, phonon density of states from given force constants (24 atoms): 14 s on 4 vCPUs (Intel Xeon).", "phonopy, phonon dispersion from given force constants (24 atoms): 2 s on 4 vCPUs (Intel Xeon).", "Together these used 153 vCPU-hours."]}}